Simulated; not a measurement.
{"formula": "Th(SO4)(OH)2", "space_group": "Pnma", "property": "large polarons", "method": {"name": "r²SCAN, by Fröhlich's model and Feynman's solution of it, from the band masses, the Born charges and the vibrations at Γ", "program": "dft", "known_error": "In our tests on six simple semiconductors and halides, the electrons' coupling lay within 20% of the value that follows from measurements in five (listed by Devreese, arXiv:cond-mat/0004497) and was half of it in CuCl (whose measured phonon we took from memory), and holes, edges of d or f bands and compounds of Pb, Bi or Po weren't tested."}, "notes": ["Spin–orbit coupling is left out. Where an edge is made of the levels of Th, other than s levels, it can change that carrier's mass severalfold, and the other values change with the mass.", "Masses are in electron masses, at the polar phonons' energy from each band edge, and α is the Fröhlich coupling. The model leaves out short-range forces, which can trap a carrier whatever its α.", "Here k is in the reciprocal vectors of the cell that is given.", "The remaining notes are on the crystal's structure and ground state.", "The gap in r²SCAN is typically 20 to 30% too narrow, by our tests."], "values": {"electron_frohlich_coupling": null, "electron_polaron_binding_meV": null, "electron_polaron_mass_m_e": null, "hole_frohlich_coupling": 8.4, "hole_polaron_binding_meV": null, "hole_polaron_mass_m_e": null, "mean_longitudinal_polar_phonon_meV": 57}, "structure": {"cell": {"a": 11.752, "b": 6.065, "c": 7.11}, "sites": [["Th", "4c", 0.0633, 0.25, 0.1484], ["H", "8d", 0.1603, -0.0178, 0.8338], ["S", "4c", 0.3609, 0.25, 0.948], ["O", "4c", 0.272, 0.25, 0.0956], ["O", "4c", 0.4735, 0.25, 0.0375], ["O", "8d", 0.0881, 0.5023, 0.8979], ["O", "8d", 0.1539, 0.5516, 0.3297]], "relaxed_in": "r²SCAN", "starting_structure": "a measured one from the Crystallography Open Database"}, "ground_state": {"method": "r²SCAN", "program": "dft", "energy_above_hull_meV_per_atom": 0, "magnetic_order": "none"}, "notes_on_the_results": {"notes": ["ε∞ is 2.83 and ε₀ is 8.97, and 1/ε∞ − 1/ε₀, as a mean over directions, is 0.241. The longitudinal polar modes that screen most lie between 26 and 149 meV. One mean stands for them only roughly.", "Electrons, at a point near k = (0, 0.33, 0): the conductivity mass is 38, and α uses ⟨√m⟩² = 23. Summed over the polar modes, α is 19.00, and with a mean phonon of 57 meV the length √(ħ/2mω) is 1.7 Å. The polaron is bound by 2360 meV, and its mass is 98000. With the band's anisotropy, the coupling adds to the polaron's mass, to first order, as α = 21.43 would in a round band. By direction and band, the masses run from about 10 to 63 or more, so one mass stands for them only roughly. The polaron's binding and mass are unsure, since so strongly coupled a carrier may well trap itself and hop, which a large polaron's model doesn't describe. Many carriers would lie further from the edge than the band was followed, so the conductivity mass and the polaron's mass are rough. None of these numbers for the electrons counts as a value, since in some directions their band turns back short of the energy at which its mass is fitted, so that the fitted masses jump from one direction to the next, and since in r²SCAN another valley at Γ, or a flat stretch of the band, lies within 0.05 eV of their edge, and the model leaves that out.", "Holes, at the zone-boundary point k = (0, 0, 0.5): the conductivity mass is 3.9, and α uses ⟨√m⟩² = 4.5, over 2 bands. Summed over the polar modes, α is 8.40, and with a mean phonon of 56 meV the length √(ħ/2mω) is 3.9 Å. The polaron is bound by 586 meV, and its mass is 260. With the band's anisotropy, the coupling adds to the polaron's mass, to first order, as α = 11.16 would in a round band. The bands' mixing, which is left out, would make the polaron heavier. By direction and band, the masses run from about 1.6 to 21 or more, so one mass stands for them only roughly. The polaron's binding and mass count as no value, since so strongly coupled a carrier may well trap itself and hop, which a large polaron's model doesn't describe.", "Each band within 0.12 eV of an edge is calculated out to 0.4 Å⁻¹ from it, and interpolated smoothly between the calculated directions. The conductivity mass is from the carriers' mean squared speed in those bands, by Boltzmann's weights. Their kT is set to two fifths of the phonons' energy, so that a parabolic band's current would be carried at that energy.", "For the coupling and the range of masses, a band is taken as a parabola in each direction, which understates α and the polaron's mass where it flattens further out. Where it doesn't reach the phonons' energy, the parabola is fitted where it comes nearest to that, and is rough. In the coupling, a split-off band counts by its Boltzmann factor at 300 K, or is left out if it's over 0.04 eV away and flat in some direction. A polaron's mass is the conductivity mass times the factor that Feynman's whole solution gives for the ellipsoid that best fits its band."]}, "run_times": {"this_property": ["r²SCAN DFPT Γ-point phonons, permittivity and Born charges with their ground state (40 atoms, 16 k-points, further k-points of its own for the field's response): 79 s on 16 vCPUs (AMD EPYC).", "r²SCAN single point with band energies, 5 runs (40 atoms, 16 k-points): from 12 s (bands at 16 k-points) to 34 s (bands at 98 k-points) on 16 vCPUs (AMD EPYC), summing to 98 s.", "Together these used 47 vCPU-minutes."]}}